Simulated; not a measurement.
{"material": "Ni(111) on CdF₂(110) (fluorite structure)", "family": "metal films on oxides and halides", "design": {"metal": "Ni(111)", "substrate": "CdF2(110)"}, "interface": "Ni(111) on CdF₂(110) (fluorite structure)", "metal_structure": "fcc", "model": "A clean film on a clean face, at 0 K. It is strained to a common cell with at least six of its atoms to a layer, and never to a smaller one or a multiple of that, even where the two lattices match, so it usually meets the face at many different sites. The work of adhesion is the work to part them, or twice the metal's surface energy if that is less. The contact angle follows from it by the Young–Dupré equation.", "method": "r²SCAN+rVV10 with PAW at 450 eV, in the DFT code. The learned potential PET-MAD searched for the face's reconstruction and the film's placing, and DFT relaxed the lowest that it found, with the ceramic's lower half held and the film's outer layers rigid. There is no dipole correction. Each material's crystal and surface energy, and an insulator's band edges, were calculated once beforehand, and aren't among this design's timed runs.", "check_against_measurements": {"summary": "The work of adhesion was compared with published wetting, mostly read at second hand (Harding 1970, Ogino 1973, Li 1992, Gladkikh 2015, and others). Nearly all is of liquid drops, whose works were divided by 0.78, the median ratio of the liquids' measured tensions to the calculated surface energies. On 46 pairs, changes were 0.73 J/m² off, against 0.84 for predicting none, but changes of substrate alone were no better than predicting none, and Fe, Co and Ni on silica came out about 1 J/m² too low. So the least change is supported only for a change of metal. A single contact angle, fitted to all pairs, does better, at 0.60. Pairs that reacted in the laboratory were left out, though some are allowed here, such as Ti on MgO. The angle was not scored, and the height and the barrier are unchecked. Three pairs that were found later, on Y₂O₃ and BaTiO₃, were missed by 0.4 to 0.6 J/m², and leave those figures nearly as they are. Only 16 of the listed crystals were compared, so the rest are unchecked, as are films of Sb, Bi and compounds.", "properties": {"work of adhesion": {"bar": "missed, with an error in a change of 0.73 J/m² where at most 0.45 was allowed, and 73% of signs right where 80% were needed", "least_change_taken_as_resolved": "0.8 J/m²"}}, "failed": {"a work of adhesion's change between two substrates": "an error in a change of 0.68 J/m², against a bar of 0.45 and 0.60 for predicting no change"}}, "warnings": ["A barrier below about 1 eV may be no barrier at all, since r²SCAN's Fermi level stops near its own conduction edge, which lies up to 0.8 eV below HSE06's.", "The pair was screened for reactions by a potential with no spin, which can miss this metal's."], "work_of_adhesion_J_per_m2": 1.32, "work_to_part_J_per_m2": 1.32, "work_to_part_before_sides_relax_J_per_m2": 1.57, "work_to_part_by_PET_MAD_J_per_m2": 1.03, "given_back_as_sides_relax_J_per_m2": {"film": 0.13, "ceramic": 0.12}, "contact_angle_degrees": 118, "metal_surface_energy_J_per_m2": 2.47, "ceramic_surface_energy_mean_of_both_faces_J_per_m2": 0.84, "first_layer_above_highest_ceramic_atom_angstrom": 2.15, "first_layer_to_nearest_ceramic_atom": {"Ni–F": {"least_angstrom": 2.08, "mean_angstrom": 2.55, "film_atoms": 15, "film_atoms_near_the_least": 8, "near_means_within_angstrom": 0.35}, "Ni–Cd": {"least_angstrom": 2.5, "mean_angstrom": 2.99, "film_atoms": 15, "film_atoms_near_the_least": 6, "near_means_within_angstrom": 0.35}}, "in_the_top_angstrom_of_a_cell_of_the_bare_face": "2 F and 1 Cd", "area_angstrom2": 81.4, "film_principal_strains": [0.0317, 0.0109], "angle_as_laid_between_film_shortest_in_plane_bond_and_face_shortest_repeat_degrees": 25.2, "k_mesh": [4, 2, 1], "electron_barrier_with_HSE06_edges_eV": 0.57, "ceramic_HSE06_gap_on_its_mesh_eV": 5.28, "barrier_range_over_the_middle_atoms_eV": 0.26, "barrier_definition": "The bulk's HSE06 conduction edge, lined up on the electrostatic potential at the slab's middle atoms, less the slab's r²SCAN+rVV10 Fermi level. The range is the span of those atoms' line-ups. That span is between single sites of a thin, relaxed slab, and isn't the mean's error. In 173 test designs the innermost atoms alone moved the mean by at most about 0.25 eV.", "bulk_HSE06_and_r2SCAN_edges_seconds_on_16_CPUs": 9, "crystals": ["CdF₂ is indexed in Fm-3m, with a = 5.364 Å, as DFT relaxed it. It started from the Crystallography Open Database's entry 9009006, which PET-MAD relaxed first."], "structure_relaxed_by_PET_MAD": {"cell_angstrom": [[3.793, 5.364, 0.0], [-11.38, 5.364, 0.0], [0.0, 0.0, 26.795]], "elements": ["F", "F", "F", "F", "F", "F", "F", "F", "Cd", "Cd", "Cd", "Cd", "F", "F", "F", "F", "F", "F", "F", "F", "Cd", "Cd", "Cd", "Cd", "F", "F", "F", "F", "F", "F", "F", "F", "Cd", "Cd", "Cd", "Cd", "F", "F", "F", "F", "F", "F", "F", "F", "Cd", "Cd", "Cd", "Cd", "F", "F", "F", "F", "F", "F", "F", "F", "Cd", "Cd", "Cd", "Cd", "Ni", "Ni", "Ni", "Ni", "Ni", "Ni", "Ni", "Ni", "Ni", "Ni", "Ni", "Ni", "Ni", "Ni", "Ni", "Ni", "Ni", "Ni", "Ni", "Ni", "Ni", "Ni", "Ni", "Ni", "Ni", "Ni", "Ni", "Ni", "Ni", "Ni", "Ni", "Ni", "Ni", "Ni", "Ni", "Ni", "Ni", "Ni", "Ni", "Ni", "Ni", "Ni", "Ni", "Ni", "Ni", "Ni", "Ni", "Ni", "Ni", "Ni", "Ni", "Ni", "Ni", "Ni", "Ni", "Ni", "Ni", "Ni", "Ni", "Ni"], "positions_angstrom": [[-5.69, 9.453, 5.5], [-5.69, 4.088, 5.5], [1.896, 4.088, 5.5], [-1.897, 4.088, 5.5], [-5.691, 6.636, 5.5], [-1.898, 6.636, 5.5], [-9.484, 6.636, 5.5], [-1.898, 1.272, 5.5], [-7.587, 5.362, 5.67], [-3.794, 5.362, 5.67], [-7.587, 10.727, 5.67], [-0.001, 5.362, 5.67], [-7.587, 6.725, 7.457], [-3.794, 6.725, 7.457], [-0.0, 1.361, 7.457], [-0.0, 6.725, 7.457], [-7.587, 9.365, 7.458], [-7.587, 4.0, 7.458], [-0.0, 4.0, 7.458], [-3.794, 4.0, 7.458], [-5.69, 8.045, 7.365], [-1.897, 8.045, 7.365], [-9.483, 8.045, 7.365], [-1.897, 2.681, 7.365], [-5.69, 9.388, 9.329], [-5.69, 4.023, 9.329], [1.897, 4.023, 9.329], [-1.897, 4.023, 9.329], [-5.69, 6.706, 9.329], [-1.897, 6.706, 9.329], [-9.483, 6.706, 9.329], [-1.897, 1.341, 9.329], [-7.586, 5.364, 9.329], [-3.793, 5.364, 9.329], [0.0, 0.0, 9.329], [0.0, 5.364, 9.329], [-7.589, 6.732, 11.237], [-3.769, 6.698, 11.245], [0.013, 1.36, 11.271], [-0.018, 6.711, 11.274], [-7.546, 9.392, 11.28], [-7.612, 4.036, 11.255], [-0.013, 4.012, 11.264], [-3.807, 4.005, 11.262], [-5.668, 8.051, 11.19], [-1.919, 8.046, 11.196], [-9.47, 8.063, 11.198], [-1.908, 2.679, 11.201], [-5.612, 9.476, 13.335], [-5.776, 3.916, 13.204], [1.916, 4.051, 13.206], [-1.951, 3.945, 13.256], [-5.644, 6.806, 13.153], [-1.958, 6.639, 13.272], [-9.412, 6.823, 13.261], [-1.897, 1.357, 13.238], [-7.526, 5.425, 13.053], [-3.862, 5.339, 13.062], [-7.551, 10.753, 13.065], [-0.018, 5.354, 13.055], [-11.566, 10.622, 15.563], [-11.797, 13.137, 15.439], [-9.304, 9.514, 15.281], [-9.541, 12.046, 15.28], [-13.564, 9.203, 15.275], [-7.059, 8.449, 15.437], [-7.295, 10.969, 15.564], [-11.334, 8.113, 15.447], [-4.752, 7.344, 15.348], [-5.019, 9.826, 15.331], [-9.068, 6.992, 15.279], [-2.416, 6.367, 15.292], [-2.669, 8.866, 15.297], [-6.761, 5.968, 15.496], [-4.471, 4.896, 15.527], [-12.144, 9.274, 17.373], [-12.397, 11.82, 17.376], [-9.857, 8.2, 17.31], [-10.068, 10.716, 17.332], [-10.35, 13.228, 17.303], [-7.627, 7.135, 17.346], [-7.859, 9.615, 17.37], [-8.112, 12.165, 17.372], [-5.312, 6.075, 17.388], [-5.577, 8.547, 17.337], [-5.791, 11.057, 17.348], [-2.986, 5.002, 17.317], [-3.296, 7.496, 17.27], [-3.566, 9.965, 17.321], [-1.28, 8.922, 17.37], [-12.715, 7.953, 19.293], [-12.968, 10.456, 19.293], [-10.439, 6.88, 19.293], [-10.692, 9.383, 19.293], [-10.945, 11.887, 19.293], [-8.163, 5.807, 19.293], [-8.416, 8.31, 19.293], [-8.669, 10.814, 19.293], [-5.887, 4.734, 19.293], [-6.14, 7.238, 19.293], [-6.393, 9.741, 19.293], [-3.611, 3.661, 19.293], [-3.864, 6.165, 19.293], [-4.117, 8.668, 19.293], [-1.841, 7.595, 19.293], [-11.535, 10.575, 21.295], [-11.788, 13.079, 21.295], [-9.259, 9.502, 21.295], [-9.512, 12.006, 21.295], [-13.558, 9.145, 21.295], [-6.983, 8.43, 21.295], [-7.236, 10.933, 21.295], [-11.282, 8.072, 21.295], [-4.707, 7.357, 21.295], [-4.96, 9.86, 21.295], [-9.006, 6.999, 21.295], [-2.431, 6.284, 21.295], [-2.684, 8.787, 21.295], [-6.73, 5.926, 21.295], [-4.454, 4.853, 21.295]]}, "structure_relaxed_by_DFT": {"cell_angstrom": [[3.793, 5.364, 0.0], [-11.38, 5.364, 0.0], [0.0, 0.0, 26.795]], "elements": ["F", "F", "F", "F", "F", "F", "F", "F", "Cd", "Cd", "Cd", "Cd", "F", "F", "F", "F", "F", "F", "F", "F", "Cd", "Cd", "Cd", "Cd", "F", "F", "F", "F", "F", "F", "F", "F", "Cd", "Cd", "Cd", "Cd", "F", "F", "F", "F", "F", "F", "F", "F", "Cd", "Cd", "Cd", "Cd", "F", "F", "F", "F", "F", "F", "F", "F", "Cd", "Cd", "Cd", "Cd", "Ni", "Ni", "Ni", "Ni", "Ni", "Ni", "Ni", "Ni", "Ni", "Ni", "Ni", "Ni", "Ni", "Ni", "Ni", "Ni", "Ni", "Ni", "Ni", "Ni", "Ni", "Ni", "Ni", "Ni", "Ni", "Ni", "Ni", "Ni", "Ni", "Ni", "Ni", "Ni", "Ni", "Ni", "Ni", "Ni", "Ni", "Ni", "Ni", "Ni", "Ni", "Ni", "Ni", "Ni", "Ni", "Ni", "Ni", "Ni", "Ni", "Ni", "Ni", "Ni", "Ni", "Ni", "Ni", "Ni", "Ni", "Ni", "Ni", "Ni"], "positions_angstrom": [[-5.69, 9.453, 5.5], [-5.69, 4.088, 5.5], [1.896, 4.088, 5.5], [-1.897, 4.088, 5.5], [-5.691, 6.636, 5.5], [-1.898, 6.636, 5.5], [-9.484, 6.636, 5.5], [-1.898, 1.272, 5.5], [-7.587, 5.362, 5.67], [-3.794, 5.362, 5.67], [-7.587, 10.727, 5.67], [-0.001, 5.362, 5.67], [-7.587, 6.725, 7.457], [-3.794, 6.725, 7.457], [-0.0, 1.361, 7.457], [-0.0, 6.725, 7.457], [-7.587, 9.365, 7.458], [-7.587, 4.0, 7.458], [-0.0, 4.0, 7.458], [-3.794, 4.0, 7.458], [-5.69, 8.045, 7.365], [-1.897, 8.045, 7.365], [-9.483, 8.045, 7.365], [-1.897, 2.681, 7.365], [-5.69, 9.388, 9.329], [-5.69, 4.023, 9.329], [1.897, 4.023, 9.329], [-1.897, 4.023, 9.329], [-5.69, 6.706, 9.329], [-1.897, 6.706, 9.329], [-9.483, 6.706, 9.329], [-1.897, 1.341, 9.329], [-7.586, 5.364, 9.329], [-3.793, 5.364, 9.329], [0.0, 0.0, 9.329], [0.0, 5.364, 9.329], [-7.561, 6.739, 11.22], [-3.792, 6.688, 11.212], [0.03, 1.357, 11.233], [-0.015, 6.701, 11.229], [-7.56, 9.406, 11.239], [-7.58, 4.052, 11.215], [-0.004, 4.017, 11.227], [-3.826, 4.002, 11.227], [-5.657, 8.081, 11.25], [-1.923, 8.021, 11.252], [-9.463, 8.069, 11.254], [-1.904, 2.672, 11.245], [-5.602, 9.463, 13.202], [-5.8, 3.89, 13.198], [1.923, 4.044, 13.174], [-1.944, 3.936, 13.174], [-5.592, 6.834, 13.17], [-1.96, 6.645, 13.187], [-9.393, 6.829, 13.22], [-1.898, 1.349, 13.159], [-7.509, 5.439, 13.058], [-3.854, 5.307, 13.061], [-7.536, 10.762, 13.066], [-0.023, 5.353, 13.057], [-11.566, 10.592, 15.549], [-11.809, 13.092, 15.415], [-9.309, 9.502, 15.263], [-9.546, 12.026, 15.256], [-13.573, 9.18, 15.256], [-7.07, 8.44, 15.411], [-7.305, 10.944, 15.55], [-11.344, 8.086, 15.428], [-4.774, 7.319, 15.307], [-5.033, 9.818, 15.307], [-9.072, 6.977, 15.27], [-2.431, 6.332, 15.289], [-2.699, 8.838, 15.282], [-6.786, 5.939, 15.492], [-4.475, 4.858, 15.505], [-12.166, 9.253, 17.367], [-12.422, 11.792, 17.374], [-9.875, 8.185, 17.317], [-10.1, 10.698, 17.339], [-10.382, 13.206, 17.303], [-7.633, 7.13, 17.341], [-7.877, 9.603, 17.358], [-8.13, 12.153, 17.368], [-5.328, 6.049, 17.386], [-5.58, 8.53, 17.336], [-5.815, 11.043, 17.349], [-3.029, 4.984, 17.32], [-3.323, 7.484, 17.276], [-3.574, 9.962, 17.32], [-1.293, 8.892, 17.365], [-12.732, 7.947, 19.313], [-12.984, 10.45, 19.313], [-10.456, 6.874, 19.313], [-10.709, 9.377, 19.313], [-10.961, 11.881, 19.313], [-8.18, 5.801, 19.313], [-8.433, 8.304, 19.313], [-8.686, 10.808, 19.313], [-5.904, 4.728, 19.313], [-6.157, 7.232, 19.313], [-6.41, 9.735, 19.313], [-3.628, 3.655, 19.313], [-3.881, 6.159, 19.313], [-4.134, 8.662, 19.313], [-1.858, 7.589, 19.313], [-11.552, 10.569, 21.314], [-11.804, 13.073, 21.314], [-9.276, 9.496, 21.314], [-9.528, 12.0, 21.314], [-13.574, 9.139, 21.314], [-7.0, 8.424, 21.314], [-7.252, 10.927, 21.314], [-11.299, 8.066, 21.314], [-4.724, 7.351, 21.314], [-4.977, 9.854, 21.314], [-9.023, 6.993, 21.314], [-2.448, 6.278, 21.314], [-2.701, 8.781, 21.314], [-6.747, 5.92, 21.314], [-4.471, 4.847, 21.314]]}, "run_times": ["search of a film's placings with PET-MAD (120 atoms): 233 s on 16 vCPUs (AMD EPYC).", "r²SCAN+rVV10 relaxation of a slab (120 atoms): 2,303 s on 60 vCPUs (AMD EPYC).", "r²SCAN+rVV10 relaxation of a slab, 4 runs (60 atoms): 43 to 400 s each on 16 vCPUs (AMD EPYC, Intel Xeon).", "r²SCAN+rVV10 levels of a slab (120 atoms): 123 s on 60 vCPUs (AMD EPYC)."]}